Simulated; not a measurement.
{"formula": "NiZnSb2", "space_group": "P-3m1", "property": "relaxed structure and formation energy", "method": {"name": "r²SCAN", "program": "dft", "known_error": "On compounds other than oxides and halides in our tests, it missed measured formation enthalpies by 0.06 eV per atom and volumes by 1.6% on average. Its competing phases and elements may have used any of our builds. Put on one zero, their energies agreed within 0.13 meV per atom in nine of ten, but about one magnetic run in fifty ended in another state."}, "notes": ["A learned potential took the relaxation's first steps, and DFT finished it. No distortion of lower symmetry was looked for, except any that an order of spins or orbitals brings, so the crystal may be unstable against one.", "The values with spin–orbit coupling rest on a further run, with no atom moved. All the others leave it out.", "The hull is built from a list of measured and predicted phases of these elements, in the same method. Most of those were relaxed by a learned potential and then loosely by DFT, which in a few left the potential's cell as it was.", "In our tests the cohesive energies of 22 transition metals missed by 0.4 eV per atom on average, and a compound carries its elements' errors in proportion.", "The states at the Fermi level are averaged over about 0.1 eV.", "The formation energy is relative to ferromagnetic fcc Ni, hcp Zn and rhombohedral Sb.", "Our list of phases has no other structure of this formula, so none was compared."], "values": {"formation_energy_eV_per_atom": -0.126, "energy_above_hull_meV_per_atom": 67, "cohesive_energy_eV_per_atom": 2.93, "band_gap_eV": 0.0, "states_at_fermi_level_per_eV_per_atom": 0.38, "unenhanced_sommerfeld_coefficient_mJ_per_K2_per_mol_of_atoms": 0.9, "density_g_per_cm3": 7.76, "volume_Å3_per_atom": 19.67, "magnetic_order": "none", "formation_energy_with_spin_orbit_eV_per_atom": -0.123, "band_gap_with_spin_orbit_eV": 0.0, "states_at_fermi_level_with_spin_orbit_per_eV_per_atom": 0.38, "dimensions_of_bonding": 3, "is_polar": false, "nearest_neighbours_Å": {"Ni–Zn": 2.55, "Ni–Sb": 2.66}, "neighbours": {"Ni": "2 Zn at 2.55 Å and 6 Sb at 2.66 Å", "Zn": "2 Ni at 2.55 Å (180° apart) and 6 Sb at 2.85 Å", "Sb": "3 Ni at 2.66 Å and 3 Zn at 2.85 Å"}, "shortest_distances_of_other_pairs_Å": {"Sb–Sb": 3.24}, "lowest_mixture_of_other_formulas": [{"formula": "NiZnSb", "space_group": "F-43m", "share_of_atoms": 0.5, "formation_energy_eV_per_atom": -0.242, "structure_is_from": "the Materials Project"}, {"formula": "NiSb2", "space_group": "Pnnm", "share_of_atoms": 0.25, "formation_energy_eV_per_atom": -0.193, "structure_is_from": "the Materials Project"}, {"formula": "ZnSb2", "space_group": "P2_1/c", "share_of_atoms": 0.25, "formation_energy_eV_per_atom": -0.097, "structure_is_by_analogy": true}], "energy_above_that_mixture_meV_per_atom": 67}, "structure": {"cell": {"a": 4.221, "c": 5.098}, "sites": [["Ni", "1a", 0, 0, 0], ["Zn", "1b", 0, 0, 0.5], ["Sb", "2d", "1/3", "2/3", 0.2094]], "relaxed_in": "r²SCAN", "before_relaxation": {"source": "a calculated one, made by putting other elements into a structure from the Materials Project or the Crystallography Open Database and relaxing it with the learned potential PET-OMat", "space_group": "P-3m1", "cell": {"a": 4.278, "c": 5.106}, "sites": [["Ni", "1a", 0, 0, 0], ["Zn", "1b", 0, 0, 0.5], ["Sb", "2d", "1/3", "2/3", 0.208]]}}, "notes_on_the_results": {"notes": ["No lower state came from starting with parallel or opposed spins."]}, "run_times": {"relaxation_and_ground_state": ["r²SCAN single point, 8 runs: from 4 s (4 atoms, 525 k-points, light settings) to 10 s (8 atoms, 243 k-points, spin-polarised, light settings) on 4 vCPUs (AMD EPYC), summing to 56 s.", "r²SCAN single point, 2 runs (8 atoms, 288 k-points, spin-polarised, light settings): 8 to 9 s each on 16 vCPUs (AMD EPYC).", "r²SCAN relaxation (4 atoms, 486 k-points, 6 steps): 10 s on 4 vCPUs (AMD EPYC).", "r²SCAN relaxation (4 atoms, 3,159 k-points, 5 steps): 9 s on 16 vCPUs (AMD EPYC).", "r²SCAN single point with band energies (4 atoms, 800 k-points, bands at 330 k-points): 15 s on 4 vCPUs (AMD EPYC).", "r²SCAN single point with density of states (4 atoms, 2,112 k-points): 20 s on 4 vCPUs (AMD EPYC).", "r²SCAN+SOC single point with density of states (4 atoms, 2,112 k-points): 17 s on 16 vCPUs (Intel Xeon).", "Together these used 18 vCPU-minutes."]}}